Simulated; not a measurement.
{"reaction": "[Co(C₃H₃O₄)(H₂O)₅]²⁺ ⇌ [Co(C₃H₂O₄)(H₂O)₄]⁺ + H₂O + H⁺", "what": "Loss of a proton from Co(III) with 1 × malonate, at a net charge of +2", "ligand": {"name": "malonate", "as_a_neutral_molecule": "C₃H₄O₄", "SMILES_without_its_movable_protons,_and_with_its_donors_numbered": "[O-:1]C(=[O:2])CC([O-:3])=[O:4]"}, "about": "An equilibrium in water at 25 °C and infinite dilution, of the sort that decides what wet etches, cleans and polishes dissolve and keep in solution. A complex here has one central atom, and is given in its lowest form found, with whatever number of bound waters that has. Ions and ligands are crossed to fill series, so many of these species would really precipitate, polymerise or react further, or form too slowly to be seen, and none of that is considered.", "series": ["Loss of a proton from M(III) with 1 × malonate, at a net charge of +2", "Loss of a proton from Co(III) with 1 × L, at a net charge of +2", "Loss of a proton from Co(III) with n × malonate, at a net charge of +4 − 2n", "Loss of a proton from Co(III) with 1 × malonate, at a net charge of q"], "method": {"solvent": "There are two models of the water, both inside a continuum. The fuller one gives each solute 12 explicit outer waters, beyond any that are bound to its centre. The other has no outer waters. The continuum has no hydrogen bonds, and hydrates small or highly charged ions too weakly, so without outer waters a reaction that neutralises charge is often too favourable by many powers of ten.", "structures": "The learned potential OrbMol-v2, with a cheap continuum and corrections from DFT, searched the number of bound waters, the donors, the protons' places, the shape and the conformation. The lowest forms were then relaxed in B3LYP-D4 by PySCF, in C-PCM water with SMD's radii, with def2-SVP on H to F, def2-TZVP on heavier atoms (less the main groups' f functions), and diffuse functions on N, chalcogens and halogens. They were ranked by their free energy in ωB97M-V, the main method, less 8 kJ/mol for each bound water, which is our estimate of its gain from outer waters. The lowest was given outer waters, as were any close second and any likely form with one or two more bound waters, which may last only among outer ones. The lowest of those was then taken, by that method and the potential's vibrations, or by DFT's own where those were in doubt. It's used in every method. The model with no outer waters uses the form from which that cluster was begun, which needn't be its own lowest. Except under its clusters, a species is described below as it is with no outer waters.", "outer_waters": "The learned potential searched about 250 arrangements of the outer waters on that form, and B3LYP-D4 relaxed the whole of the likeliest cluster in which the solute keeps its protons and ligands. Its vibrations are from one-sided differences of DFT's forces, less the potential's estimate of their anharmonic error. A solute X has the chemical potential of X(H₂O)₁₂, less that of (H₂O)₁₂ at a twelfth of the liquid's concentration. One minimum so stands for the liquid's many arrangements. Bound waters may come off as it relaxes, which leaves more than 12 outer ones, and those further ones are subtracted at water's own chemical potential. The solute's conformation isn't searched again among the waters, so it may keep an inner hydrogen bond that they would really open. A free ligand, or an ion with only water's ligands, usually has the mean of two or three independent searches. Any CCSD(T) value with outer waters is ωB97M-V's, plus what CCSD(T) changes in the reaction without them, in which each proton is for this counted as H₃O⁺ less H₂O. There is none if a species has another form among the waters.", "free_energies": "All methods share the terms for nuclear motion: a rigid rotor with B3LYP-D4's unscaled harmonic vibrations, from differences of its forces, with Grimme's free-rotor entropy for modes under about 100 cm⁻¹. Small imaginary wavenumbers, which waters' nearly free turns often give, count as real. The terms include the spin's multiplicity and the symmetry number, which for a complex and its clusters is that of its donors on the nearest ideal polyhedron, halved if it's chiral and its ligand isn't. A linear complex has the whole molecule's, if that is larger. Other forms, conformers and orbital degeneracy aren't counted. Solutes are at 1 mol/L, and water is the pure liquid.", "stand_ins": "So it searched again, with a closed-shell element standing in for the centre, for the forms of [Co(C₃H₃O₄)(H₂O)₅]²⁺, and for the forms of [Co(C₃H₂O₄)(H₂O)₄]⁺. DFT relaxed both results with the real element, and the second was taken if it was clearly lower or a new form.", "energies": "Final energies are single points by PySCF, in the def2-TZVPD basis with density fitting, in SMD's continuum of water at 25 °C, with SMD18's radii for Br and I and at least 2 Å for each metal. Elements past Kr have def2's scalar-relativistic core potentials, and there is no other relativity, no spin–orbit coupling and no counterpoise correction. The second continuum is C-PCM, with 1.2 times the van der Waals radii (1.32 Å for H, and at least 2.4 Å for metals) and no surface tensions. The values in a vacuum are on the same structures. There most ions with two or more negative charges don't bind their last electrons, which only the basis holds in. CCSD(T) is a composite estimate of its basis limit in a vacuum, with ωB97M-V's solvation energy added: Hartree–Fock in quadruple zeta, MP2's correlation extrapolated from triple and quadruple zeta (both by PySCF), and Psi4's DLPNO-CCSD(T) less its local MP2 in triple zeta, with its normal cut-offs, but for a tight one on pairs and looser ones on triples. The bases are jun-cc-pV(n+d)Z for H, B to F and Al to Cl, cc-pwCVnZ for the d block, and aug-cc-pwCVnZ less its highest diffuse shell for the heavier p block, with core potentials from Cu on. The d block's outer cores and the heavier p block's d shells are correlated, and other cores are frozen. On 14 small reactions of ours, the local approximation was 0.014 eV (0.6% of their mean size) from canonical CCSD(T) on average, and at most 0.04 eV (3%), and bound every complex a little too weakly.", "water": "With outer waters, a water molecule's chemical potential is the step from (H₂O)₁₂ to (H₂O)₁₃, by the means of about 16 searches of each. Without them, it's that of one molecule in the continuum, at 55.34 mol/L.", "protons": "With outer waters, the proton's chemical potential is calculated, as the step from (H₂O)₁₂ to H⁺(H₂O)₁₂. Without them it isn't calculated: its hydration free energy is −1112.5 kJ/mol, which Tissandier and colleagues derived from measurements (as given by Kelly, Cramer and Truhlar, J. Phys. Chem. B 111, 408).", "properties": "Charges, spins and Wiberg's bond orders are of ωB97M-V's orbitals in SMD, in intrinsic atomic orbitals that are built on the free atoms' Hartree–Fock orbitals. The frontier levels are that calculation's too, where the lowest empty one is often a diffuse state, and the dipole is about the centre of mass.", "tests": "Of 464 species that were searched again with twice the starts, 13 came out over 14 kJ/mol lower with outer waters, which is 2.5 powers of ten in a constant, and 13 as much higher. The largest fall was 25 kJ/mol. Of 925 searches of outer waters on ions that had several, 1 ended over 25 kJ/mol above their middle one, or the lower of two. Such a stray is left out, but wouldn't be noticed in a complex with a ligand, which nearly always has only one. In 189 reactions with no outer waters, ωB97M-V/def2-QZVPPD was 2.9 kJ/mol from the main method on average (4.2% of their free energies' mean size). In 189 reactions with no outer waters, ωB97M-V by Psi4 was 0.9 kJ/mol from the main method on average (1.3% of their free energies' mean size).", "runs": "The runs below include those on rival forms, whose warnings needn't apply to the forms that are used."}, "doubts": ["Some of these results are doubtful; see the notes after them."], "results": [{"model": "with 12 outer waters", "equation": "[Co(C₃H₃O₄)(H₂O)₅]²⁺ ⇌ [Co(C₃H₂O₄)(H₂O)₄]⁺ + H₂O + H⁺", "known_error": "Against 183 pKa values of complexes and oxoacids that were measured, or follow from measured constants, ωB97M-V's values with 12 outer waters were 1.6 powers of ten off on average (26% of their mean size), with a mean error of −0.3. The other methods' average misses were: PBE0-D3(BJ) 2.2, r²SCAN-D4 2.6, CCSD(T) 2.1 (on 81). Between like-charged cases that differ only in the ion or the ligand, the 1548 changes were off by 55% of their measured mean size, and 90% of the 1221 of a power of ten or more had the right sign. Within one oxidation state, the 563 changes were off by 80% of their measured mean size, and 85% of the 362 of a power of ten or more had the right sign. The check of ωB97M-V, whose marks were 2 powers of ten, 50% and 85%, was missed. For the 27 with this case's charges, the mean error was −0.4, with a standard deviation of 1.6. Too few have this ion or this ligand to give an error for those.", "scatter": "Independent searches of one solute's outer waters scatter by about 6 kJ/mol, which here is a standard deviation of about 1.4 in the value.", "pKa": {"ωB97M-V": -4.7, "PBE0-D3(BJ)": -6.4, "r²SCAN-D4": -7.2, "CCSD(T)": -7.7}, "agreement": "The 4 methods agree in sign, and span 3.0, or 64% of ωB97M-V's value. They share the structures and the model of the water, whose errors aren't in that spread."}, {"model": "with no outer waters", "equation": "[Co(C₃H₃O₄)(H₂O)₅]²⁺ ⇌ [Co(C₃H₂O₄)(H₂O)₄]⁺ + H₂O + H⁺", "known_error": "Against 184 pKa values of complexes and oxoacids that were measured, or follow from measured constants, ωB97M-V's values with no outer waters were 3.7 powers of ten off on average (61% of their mean size), with a mean error of −1.6. The other methods' average misses were: PBE0-D3(BJ) 3.7, r²SCAN-D4 3.6, LC-ωPBE-D3(BJ) 3.8, CCSD(T) 4.3 (on 98). Between like-charged cases that differ only in the ion or the ligand, the 1583 changes were off by 91% of their measured mean size, and 87% of the 1256 of a power of ten or more had the right sign. Within one oxidation state, the 564 changes were off by 118% of their measured mean size, and 85% of the 363 of a power of ten or more had the right sign. The check of ωB97M-V, whose marks were 2 powers of ten, 50% and 85%, was missed. For the 27 with this case's charges, the mean error was −3.1, with a standard deviation of 2.6. Too few have this ion or this ligand to give an error for those.", "pKa": {"ωB97M-V": -7.8, "PBE0-D3(BJ)": -5.4, "r²SCAN-D4": -6.9, "LC-ωPBE-D3(BJ)": -6.0, "CCSD(T)": -9.2}, "agreement": "The 5 methods agree in sign, and span 3.8, or 49% of ωB97M-V's value. They share the structures and the model of the water, whose errors aren't in that spread.", "in_another_continuum": {"ωB97M-V in C-PCM": -9.6}}], "free_energy's_parts_kJ_per_mol": {"ωB97M-V energy in a vacuum": 758.9, "ωB97M-V SMD solvation": 399.1, "the protons' cited hydration": -1112.5, "B3LYP-D4 nuclear motion, with spin and symmetry": -90.1, "total with no outer waters": -44.7, "ωB97M-V change to the model with outer waters": 18.1, "total with 12 outer waters": -26.6}, "species": [{"species": "[Co(C₃H₃O₄)(H₂O)₅]²⁺", "spin": "singlet", "spins_tried": ["singlet", "quintet"], "coordination_number": 6, "shape": "octahedral", "opposite_each_other": ["H₂O and H₂O", "H₂O and H₂O", "H₂O and carboxyl O of C₃H₃O₄"], "bonds_to_the_centre": [{"donor": "carboxyl O of C₃H₃O₄", "B3LYP-D4_lengths_Å": [1.872], "ωB97M-V_bond_orders": [0.45]}, {"donor": "H₂O", "B3LYP-D4_lengths_Å": [1.904, 1.913, 1.924, 1.932, 1.946], "ωB97M-V_bond_orders": [0.4, 0.37, 0.34, 0.33, 0.3]}], "ωB97M-V_charges_e": {"Co": 1.5, "C₃H₃O₄": -0.46, "H₂O, on average": 0.19}, "the_ligands'_movable_protons_are_on": {"carboxyl O": 1}, "most_positive_proton": {"on": "O", "ωB97M-V_charge_e": 0.455, "B3LYP-D4_bond_length_Å": 0.975}, "ωB97M-V_levels_eV": {"highest filled": -11.172, "lowest empty": -1.109}, "ωB97M-V_dipole_D": 11.28, "ωB97M-V_SMD_solvation_energy_kJ_per_mol": -907.3, "CCSD_T1_diagnostic": 0.0243, "B3LYP-D4_zero_point_energy_kJ_per_mol": 520.0, "symmetry_number": 4, "searched": {"relaxations by the learned potential": 660, "constitutions ranked by DFT": 51, "forms that DFT began to relax": 27}, "other_forms": [{"form": "[Co(C₃H₃O₄)(H₂O)₅]²⁺", "spin": "singlet", "shape": "octahedral", "donors": {"carboxyl O of C₃H₃O₄": 1, "H₂O": 5}, "the_ligands'_movable_protons_are_on": {"carboxyl O": 1}, "free_energy_above_it_with_no_outer_waters_kJ_per_mol": {"ωB97M-V": -1.5, "PBE0-D3(BJ)": -1.2, "r²SCAN-D4": -1.3, "LC-ωPBE-D3(BJ)": -1.3}}, {"form": "[Co(C₃H₃O₄)(H₂O)₄]²⁺", "spin": "singlet", "shape": "octahedral", "donors": {"carboxyl O of C₃H₃O₄": 2, "H₂O": 4}, "the_ligands'_movable_protons_are_on": {"carboxyl O": 1}, "free_energy_above_it_with_no_outer_waters_kJ_per_mol": {"ωB97M-V": 1.0, "PBE0-D3(BJ)": 2.5, "r²SCAN-D4": 2.6, "LC-ωPBE-D3(BJ)": -1.9}}, {"form": "[Co(C₃H₄O₄)(OH)(H₂O)₄]²⁺", "spin": "quintet", "shape": "octahedral", "donors": {"carboxyl O of C₃H₄O₄": 1, "H₂O": 4, "OH": 1}, "the_ligands'_movable_protons_are_on": {"carboxyl O": 2}, "free_energy_above_it_with_no_outer_waters_kJ_per_mol": {"ωB97M-V": 39.3, "PBE0-D3(BJ)": 3.0, "r²SCAN-D4": 34.7, "LC-ωPBE-D3(BJ)": 33.5}}], "B3LYP-D4_harmonic_wavenumbers_cm⁻¹": "23 50 63 85 100 131 140 147 172 199 209 222 227 235 266 273 292 315 319 416 423 436 443 466 485 498 511 521 552 598 629 648 662 669 708 779 785 804 817 830 862 908 965 979 1002 1114 1174 1178 1271 1366 1399 1407 1573 1589 1596 1614 1622 1656 1713 2872 3079 3145 3193 3678 3687 3693 3699 3727 3736 3757 3763 3766", "B3LYP-D4_atoms_Å": "Co 0.000 0.000 0.000; O -2.243 -3.073 0.545; C -2.267 -3.285 1.749; O -3.183 -4.050 2.319; C -1.279 -2.730 2.753; C -0.203 -1.951 2.031; O -0.616 -0.813 1.570; O 0.928 -2.422 1.852; H -0.847 -3.561 3.327; H -1.832 -2.078 3.448; O -0.720 -1.455 -1.012; O 1.710 -0.837 0.021; O 0.733 1.471 1.001; O 0.465 0.954 -1.631; O -1.719 0.880 -0.060; H -0.029 -2.003 -1.427; H -0.111 0.718 -2.381; H 0.674 1.310 1.961; H -2.301 0.520 0.636; H 2.410 -0.210 0.276; H 1.643 -1.527 0.764; H 1.374 0.778 -1.936; H -2.192 0.741 -0.902; H 0.259 2.307 0.838; H -1.271 -2.068 -0.446; H -3.803 -4.396 1.646", "its_clusters_with_outer_waters": [{"hydrogen_bonds_given_to_the_outer_waters": 9, "hydrogen_bonds_taken_from_them": 2, "ωB97M-V_charge_on_them_e": 0.78, "B3LYP-D4_bonds_to_the_centre_Å": {"carboxyl O of C₃H₃O₄": [1.906], "H₂O": [1.908, 1.911, 1.915, 1.933, 1.934]}, "ωB97M-V_chemical_potential_less_that_with_no_outer_waters_kJ_per_mol": -70.5}], "the_first_cluster's_B3LYP-D4_atoms_Å": "Co 0.000 0.000 0.000; O -1.465 -3.593 0.557; C -1.516 -3.787 1.769; O -2.236 -4.740 2.313; C -0.756 -2.968 2.796; C 0.135 -1.954 2.113; O -0.512 -0.991 1.546; O 1.364 -2.108 2.069; H -0.167 -3.648 3.426; H -1.497 -2.464 3.436; O -0.747 -1.454 -1.034; O 1.724 -0.816 -0.130; O 0.746 1.388 1.076; O 0.381 1.000 -1.588; O -1.738 0.836 0.122; H -0.146 -1.752 -1.792; H -0.408 1.158 -2.177; H 0.256 1.513 1.947; H -2.390 0.396 -0.483; H 2.469 -0.158 -0.266; H 1.862 -1.284 0.741; H 1.095 0.605 -2.166; H -1.738 1.791 -0.165; H 0.748 2.283 0.629; H -0.920 -2.238 -0.453; H -2.744 -5.278 1.616; O -1.805 3.305 -0.967; H -1.891 2.913 -1.866; H -2.574 3.881 -0.839; O 3.026 3.286 -1.557; H 2.181 3.506 -1.106; H 2.790 3.137 -2.498; O 3.691 0.800 -0.805; H 3.494 1.759 -1.003; H 4.569 0.766 -0.398; O 0.791 -2.166 -3.020; H 1.374 -1.392 -3.194; H 0.290 -2.303 -3.839; O -3.601 -6.218 0.648; H -3.078 -6.511 -0.117; H -4.355 -5.743 0.263; O 2.433 2.624 -4.263; H 1.582 2.941 -4.604; H 3.087 2.901 -4.924; O -0.465 1.752 3.390; H -0.712 2.680 3.523; H -1.318 1.254 3.357; O -1.771 1.570 -3.072; H -2.429 0.878 -2.834; H -1.728 1.598 -4.040; O -2.627 0.079 3.047; H -3.327 0.498 2.524; H -2.053 -0.363 2.386; O 0.716 3.782 -0.090; H 0.752 4.538 0.516; H -0.201 3.769 -0.460; O 2.357 0.101 -3.143; H 2.432 0.916 -3.691; H 3.051 0.190 -2.456; O -3.207 -0.383 -1.799; H -2.574 -1.127 -1.759; H -4.097 -0.767 -1.773"}, {"species": "[Co(C₃H₂O₄)(H₂O)₄]⁺", "spin": "singlet", "spins_tried": ["singlet", "quintet"], "coordination_number": 6, "shape": "octahedral", "opposite_each_other": ["H₂O and H₂O", "H₂O and carboxyl O of C₃H₂O₄", "H₂O and carboxyl O of C₃H₂O₄"], "bonds_to_the_centre": [{"donor": "carboxyl O of C₃H₂O₄", "B3LYP-D4_lengths_Å": [1.854, 1.856], "ωB97M-V_bond_orders": [0.47, 0.47]}, {"donor": "H₂O", "B3LYP-D4_lengths_Å": [1.927, 1.93, 1.957, 1.957], "ωB97M-V_bond_orders": [0.34, 0.34, 0.28, 0.28]}], "ωB97M-V_charges_e": {"Co": 1.49, "C₃H₂O₄": -1.3, "H₂O, on average": 0.2}, "most_positive_proton": {"on": "O", "ωB97M-V_charge_e": 0.452, "B3LYP-D4_bond_length_Å": 0.974}, "ωB97M-V_levels_eV": {"highest filled": -10.302, "lowest empty": -0.77}, "ωB97M-V_dipole_D": 20.16, "ωB97M-V_SMD_solvation_energy_kJ_per_mol": -477.4, "CCSD_T1_diagnostic": 0.0293, "B3LYP-D4_zero_point_energy_kJ_per_mol": 418.6, "symmetry_number": 2, "searched": {"relaxations by the learned potential": 660, "constitutions ranked by DFT": 61, "forms that DFT began to relax": 22}, "other_forms": [{"form": "[Co(C₃H₃O₄)(OH)(H₂O)₄]⁺", "spin": "quintet", "shape": "octahedral", "donors": {"carboxyl O of C₃H₃O₄": 1, "H₂O": 4, "OH": 1}, "the_ligands'_movable_protons_are_on": {"carboxyl O": 1}, "free_energy_above_it_with_no_outer_waters_kJ_per_mol": {"ωB97M-V": 50.2, "PBE0-D3(BJ)": 14.2, "r²SCAN-D4": 45.8, "LC-ωPBE-D3(BJ)": 50.9}}], "B3LYP-D4_harmonic_wavenumbers_cm⁻¹": "95i 40 66 82 103 131 145 171 196 206 215 225 229 249 290 305 348 364 423 429 442 470 485 490 559 612 632 640 658 677 753 772 778 787 820 820 956 964 989 1178 1306 1324 1377 1397 1584 1587 1590 1590 1656 1681 3054 3163 3692 3699 3703 3706 3763 3772 3774 3775", "B3LYP-D4_atoms_Å": "Co 0.000 0.000 0.000; O -1.673 0.290 0.750; C -1.970 0.186 2.014; O -3.114 0.415 2.406; C -0.895 -0.259 2.988; C 0.510 0.268 2.763; O 0.966 0.346 1.544; O 1.224 0.577 3.716; H -0.834 -1.359 2.907; H -1.212 -0.024 4.010; O 1.705 -0.199 -0.940; O -0.915 -0.393 -1.685; O -0.081 -1.881 0.410; O 0.048 1.877 -0.448; H 2.453 -0.165 -0.315; H 1.794 -1.046 -1.413; H -0.586 0.132 -2.437; H -1.866 -0.190 -1.615; H -0.288 -2.414 -0.379; H 0.757 -2.230 0.764; H -0.754 2.315 -0.109; H 0.797 2.330 -0.019", "its_clusters_with_outer_waters": [{"hydrogen_bonds_given_to_the_outer_waters": 8, "hydrogen_bonds_taken_from_them": 4, "ωB97M-V_charge_on_them_e": 0.5, "B3LYP-D4_bonds_to_the_centre_Å": {"carboxyl O of C₃H₂O₄": [1.865, 1.868], "H₂O": [1.927, 1.93, 1.937, 1.954]}, "ωB97M-V_chemical_potential_less_that_with_no_outer_waters_kJ_per_mol": -68.5}], "the_first_cluster's_B3LYP-D4_atoms_Å": "Co 0.000 0.000 0.000; O -1.734 0.360 0.595; C -2.126 0.430 1.819; O -3.307 0.716 2.086; C -1.152 0.133 2.942; C 0.269 0.624 2.750; O 0.816 0.545 1.587; O 0.910 1.068 3.717; H -1.094 -0.967 3.024; H -1.552 0.515 3.888; O 1.741 -0.436 -0.727; O -0.775 -0.545 -1.709; O -0.112 -1.790 0.705; O 0.142 1.814 -0.642; H 2.537 -0.197 -0.174; H 1.869 -0.187 -1.672; H -0.133 -0.374 -2.447; H -1.623 -0.046 -1.936; H -0.307 -2.462 -0.005; H 0.764 -2.037 1.130; H -0.686 2.359 -0.464; H 0.896 2.307 -0.169; O -4.214 1.875 -0.220; H -5.124 2.203 -0.174; H -4.033 1.408 0.636; O 3.502 3.393 -1.976; H 4.132 2.677 -2.151; H 2.699 3.158 -2.497; O 1.302 -0.019 -3.352; H 1.617 -0.484 -4.141; H 1.282 0.945 -3.560; O 3.281 1.961 2.559; H 3.909 2.407 3.174; H 2.499 1.676 3.089; O 5.038 3.248 4.260; H 5.854 2.749 4.427; H 5.343 4.095 3.896; O -1.923 3.408 -0.227; H -2.800 2.955 -0.266; H -1.958 4.098 -0.906; O 2.191 -2.279 1.934; H 2.618 -3.124 1.729; H 2.822 -1.586 1.629; O 1.091 2.653 -3.143; H 0.516 3.263 -3.630; H 0.613 2.427 -2.313; O 3.745 -0.158 0.973; H 3.685 0.631 1.576; H 4.675 -0.244 0.715; O 2.079 3.206 0.395; H 2.565 2.795 1.148; H 2.714 3.265 -0.356; O -0.882 -3.329 -1.346; H -0.188 -3.813 -1.821; H -0.961 -2.472 -1.813; O -3.015 0.654 -2.381; H -2.857 1.367 -3.019; H -3.486 1.083 -1.626"}], "notes_on_the_results": {"doubts": ["[Co(C₃H₃O₄)(H₂O)₅]²⁺: In a cluster with outer waters: It has an imaginary wavenumber of 131i cm⁻¹, which was counted as real, so it may not be a minimum.", "[Co(C₃H₂O₄)(H₂O)₄]⁺: In a cluster with outer waters: It has an imaginary wavenumber of 112i cm⁻¹, which was counted as real, so it may not be a minimum."]}, "run_times": ["a search by a learned potential (OrbMol-v2, with a cheap continuum), with single points and forces by B3LYP-D4 in C-PCM water in PySCF, 4 runs (25 to 26 atoms): 615 to 1,578 s each on 16 vCPUs (AMD EPYC, Intel Xeon).", "relaxation of the likeliest forms by B3LYP-D4 in C-PCM water, in PySCF, 6 runs (22 to 26 atoms): 181 to 1,548 s each on 8 vCPUs (AMD EPYC).", "a search by a learned potential (OrbMol-v2, with a cheap continuum and a closed-shell stand-in for the centre), with single points and forces by B3LYP-D4 in C-PCM water in PySCF, 2 runs (25 to 26 atoms): 1,172 to 1,565 s each on 16 vCPUs (AMD EPYC).", "relaxation of the likeliest forms by B3LYP-D4 in C-PCM water, in PySCF, 2 runs (25 to 26 atoms): 2,762 to 5,182 s each on 16 vCPUs (AMD EPYC).", "a search by a learned potential (OrbMol-v2, with a cheap continuum), with single points by B3LYP-D4 in C-PCM water in PySCF (3 atoms): 18 s on 8 vCPUs (AMD EPYC).", "relaxation of the likeliest forms by B3LYP-D4 in C-PCM water, in PySCF (3 atoms): 17 s on 4 vCPUs (AMD EPYC).", "vibrations by B3LYP-D4 in C-PCM water, in PySCF (3 atoms): 5 s on 4 vCPUs (AMD EPYC).", "def2-TZVPD single points in PySCF, in four functionals in SMD water, and in ωB97M-V also in C-PCM and a vacuum, 10 runs (3 to 23 atoms): 11 to 1,817 s each on 4 vCPUs (AMD EPYC, Intel Xeon).", "def2-TZVPD single points in PySCF, in four functionals in SMD water, and in ωB97M-V also in C-PCM and a vacuum, 7 runs (25 to 26 atoms): 720 to 1,253 s each on 8 vCPUs (AMD EPYC, Intel Xeon).", "vibrations by B3LYP-D4 in C-PCM water, in PySCF, 7 runs (22 to 26 atoms): 611 to 2,758 s each on 16 vCPUs (AMD EPYC, Intel Xeon).", "a search of outer waters by a learned potential (OrbMol-v2, with a cheap continuum), 3 runs (58 to 62 atoms): 831 to 1,396 s each on 32 vCPUs (AMD EPYC, Intel Xeon).", "relaxation with outer waters by B3LYP-D4 in C-PCM water, in PySCF, 2 runs (62 atoms): 993 to 1,445 s each on 32 vCPUs (AMD EPYC, Intel Xeon).", "def2-TZVPD single points in PySCF, in three functionals in SMD water, 3 runs (58 to 62 atoms): 1,445 to 1,901 s each on 32 vCPUs (AMD EPYC, Intel Xeon).", "vibrations with outer waters by B3LYP-D4 in C-PCM water, in PySCF, 6 runs (58 to 62 atoms): 2,159 to 4,573 s each on 32 vCPUs (AMD EPYC, Intel Xeon).", "relaxation with outer waters by B3LYP-D4 in C-PCM water, in PySCF (58 atoms): 1,301 s on 16 vCPUs (Intel Xeon)."]}